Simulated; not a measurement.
{"formula": "CdGa4Sb4S", "space_group": "R3m", "property": "band gap under pressure", "method": {"name": "r²SCAN+rVV10, from cells of slightly less and more volume with the shape and atoms relaxed, at 0 K", "program": "dft", "known_error": "In our tests of r²SCAN on nine mostly stiff crystals without moments, the gap's dE/d ln V was on average 1.0 eV from the measured one and its dE/dP 7 meV per GPa, though a soft crystal's error per GPa can be many times that."}, "notes": ["The remaining notes are on the crystal's structure and ground state.", "The ground state's two gaps alone don't show whether spin–orbit coupling has inverted the bands.", "With spin–orbit coupling a gap in r²SCAN+rVV10 is usually too narrow, unless the bands are inverted, so it needn't be nearer the real one than the gap without."], "caution": "Some of these results are doubtful; see the notes after them.", "structure": {"cell": {"a": 4.289, "c": 52.384}, "sites": [["Cd", "3a", 0, 0, 0], ["Ga", "3a", 0, 0, 0.1961], ["Ga", "3a", 0, 0, 0.3946], ["Ga", "3a", 0, 0, 0.5969], ["Ga", "3a", 0, 0, 0.7952], ["Sb", "3a", 0, 0, 0.1455], ["Sb", "3a", 0, 0, 0.5463], ["Sb", "3a", 0, 0, 0.7446], ["Sb", "3a", 0, 0, 0.9471], ["S", "3a", 0, 0, 0.3505]], "relaxed_in": "r²SCAN+rVV10", "starting_structure": "a calculated one, made by putting other elements into a structure from the Materials Project or the Crystallography Open Database and relaxing it with the learned potential PET-OMat"}, "values": {"gap_slope_with_pressure_meV_per_GPa": null, "gap_slope_with_log_volume_eV": null, "least_direct_gap_slope_with_log_volume_eV": null, "hydrostatic_bulk_modulus_GPa": 56.5}, "ground_state": {"method": "r²SCAN+rVV10", "program": "dft", "energy_above_hull_meV_per_atom": 8, "band_gap_eV": 0.41, "band_gap_with_spin_orbit_eV": 0.19, "magnetic_order": "none"}, "notes_on_the_results": {"notes": ["With 2% less and more volume (steps of 0.02 in ln V), and the shape and atoms relaxed, the pressure changes by +1.18 and −1.08 GPa, which is a bulk modulus of 56.5 GPa. Each 1% of volume changes a by 0.34% and c by 0.32%.", "The r²SCAN+rVV10 gap changes by +63 meV when squeezed and by −78 meV when stretched. Those make no single slope. The squeezed side alone gives a dE/d ln V of −3.16 eV and the stretched side −3.92, and neither counts as a result.", "The least direct gap changes by +63 meV when squeezed and by −78 meV when stretched. Those make no single slope. The squeezed side alone gives a dE/d ln V of −3.16 eV and the stretched side −3.92, and neither counts as a result.", "Spin–orbit coupling more than halves the gap in r²SCAN+rVV10, so these values, which leave it out, may be far off.", "The remaining notes are on the crystal's structure and ground state.", "In r²SCAN+rVV10, a gap as narrow as this crystal's is often half the real one, or less."]}, "run_times": {"this_property": ["r²SCAN+rVV10 relaxation in a fixed cell, 5 runs (10 atoms, 169 k-points): from 11 s (1 step) to 76 s (3 steps) on 16 vCPUs, summing to 3.4 min.", "r²SCAN+rVV10 single point with band energies, 3 runs (10 atoms, 100 k-points, bands at 25 k-points): 22 to 23 s each on 4 vCPUs (AMD EPYC), summing to 67 s.", "Together these used 59 vCPU-minutes."]}}